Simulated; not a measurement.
{"material": "amorphous SiO₂/largely crystalline HfO₂ with an oxide layer of 50% Ga and 50% Sc", "family": "dipole layers between amorphous silica and largely crystalline hafnia", "design": {"dopant": "Ga", "codopant": "Sc", "share": 50}, "added_cations_1e14_per_cm2": {"Ga": 3.63, "Sc": 3.63}, "method": "Learned potentials made this structure. NEP89 quenched the two films, and PET-MAD relaxed them, and then, with every mass set to 25 u, melted the middle of the stack at 5000 K, held it at 3200 K for 4.5 ps, cooled it to 1400 K in 9 ps and then to 100 K, and relaxed it. r²SCAN at 500 eV (PAW, Γ point, dipole correction) then relaxed it for up to 12 steps, towards 0.12 eV/Å. Atoms tagged 0 stayed where the potentials put them, and those tagged 2 moved as one body. The undoped stacks' and crystalline oxides' values were calculated beforehand in the DFT code, with the same PAW files. A threshold shift is the vacuum step of a blank, which is the same stack with a layer of HfO₂, less this stack's.", "check_against_measurements": "This method missed its check: for six elements, differences between mean shifts were 0.32 V off, where 0.25 was allowed and predicting no change gives 0.44. That supports a large change's direction, and not its size. The other quantities are unchecked. No measured shift was compared for Ga. Measured with Sc alone, in other stacks: −0.05 V for a whole film of its oxide, with fixed charge taken out (Adachi et al., ECS Transactions 11(4), 157, 2007).", "limits": "There is no silicon channel, gate metal or fixed charge, and the layer was put at the interface by hand. The potentials have no explicit long-range electrostatics. PET-MAD's energies favour large dipoles more than r²SCAN's do, so it probably exaggerates differences between layers. The slab's free faces can set its gap. The melt's height is fixed by an assumed volume for each oxide, which the added thickness mostly repeats.", "note": "This is one small glass. Its step scatters from glass to glass by 0.6 to 1.2 V, depending on the layer, so only the mean of many is a prediction. A state's shares are as the DFT code divides it among the atoms, and another division would give other shares.", "zero_of_the_shifts": "The blank only adds HfO₂ to HfO₂, which should shift nothing, yet its vacuum step lies 0.26 ± 0.05 V from that of the stack with no layer, for an unknown cause. So the zero of these shifts is unsure by about that much, and those from the blank were mostly more negative than the measured ones. This layer's mean shift is negative from the blank and positive from the stack with no layer, so the calculation doesn't show which way it moves a threshold.", "threshold_shift_of_all_cells_V": {"mean": -0.052, "standard_error": 0.061, "cells": 126, "mean_from_the_stack_with_no_layer": 0.207}, "r2SCAN": {"vacuum_step_hafnia_less_silica_eV": -1.464, "slab_gap_eV": 4.018, "highest_filled_state_shares": {"O": 0.94, "Si": 0.0, "Hf": 0.01, "Sc": 0.02, "Ga": 0.03}, "lowest_empty_state_shares": {"O": 0.55, "Si": 0.05, "Hf": 0.09, "Sc": 0.09, "Ga": 0.23}, "threshold_shift_V": -0.358, "largest_force_left_eV_per_angstrom": 0.08, "dopants": {"Ga": {"effective_coordination_number": 3.63, "oxygen_bond_angstrom": 1.827, "share_of_its_oxygens_on_Si": 0.43, "share_of_its_oxygens_on_Hf": 0.43}, "Sc": {"effective_coordination_number": 3.92, "oxygen_bond_angstrom": 2.023, "share_of_its_oxygens_on_Si": 0.23, "share_of_its_oxygens_on_Hf": 0.46}}, "Si_O_Si_bridges": 44, "oxygens_on_one_Si": 8, "O_O_bonds": 0}, "structure_from_the_learned_potentials": {"cell_angstrom": [10.5, 10.5, 28.0], "elements": "O O Si O O O O O O Si Si Si Si O O Si O Si O O O Si Si O O Si O O Si O O O O Si O Si Si O O Si O O O O O O O O Si O O O Si O O O O Si Si Si Si O Si Si O O O O O Si O O Hf O O Hf O Hf Hf O O O Hf Hf O O Hf O Hf O Hf O O O Hf O Hf O O O O O Hf O O O O O O O O O O O O O O O O Hf O O Hf Hf O O O Hf O O Hf Hf O O O Hf O O Hf Hf O Hf Hf Hf O Sc O Ga O O Ga O O Sc O O O O Sc Ga O Ga O Sc", "tags": "11001001010010001110111011101010100111100110100101100101011000010011101021212121212121112222221211111221222211121111211111121122221122221221212211111111111111111111", "positions_angstrom": [[9.912, 2.633, 12.737], [4.601, 8.502, 9.651], [0.344, 5.976, 5.943], [9.718, 9.804, 5.132], [2.943, 4.218, 9.39], [4.152, 6.838, 7.63], [7.251, 0.693, 5.016], [8.683, 4.231, 11.04], [0.529, 8.757, 7.251], [7.106, 0.245, 11.059], [0.458, 9.596, 8.623], [3.5, 6.407, 6.203], [5.672, 5.871, 11.434], [6.832, 5.11, 6.494], [0.654, 3.058, 7.675], [5.507, 4.121, 6.362], [7.012, 0.038, 9.466], [9.988, 9.717, 11.329], [7.851, 5.551, 8.872], [6.113, 8.684, 7.636], [0.835, 4.297, 11.167], [4.568, 3.991, 9.348], [8.392, 5.707, 10.397], [4.323, 5.068, 5.746], [0.812, 0.174, 11.499], [2.167, 0.017, 10.586], [2.033, 6.504, 10.515], [5.189, 3.599, 7.87], [0.874, 2.029, 8.966], [5.562, 2.706, 5.49], [7.193, 6.406, 11.266], [8.28, 10.356, 7.22], [6.839, 1.746, 11.651], [6.818, 10.139, 7.903], [4.544, 0.043, 5.1], [10.06, 3.107, 14.31], [2.3, 4.93, 10.735], [5.977, 9.72, 11.671], [9.812, 9.318, 9.735], [5.759, 1.071, 5.653], [3.595, 9.379, 7.25], [4.863, 7.294, 11.976], [4.924, 2.842, 10.46], [9.48, 6.137, 6.873], [4.073, 5.505, 14.625], [8.721, 3.647, 7.224], [3.735, 7.748, 5.241], [1.846, 9.364, 9.478], [0.486, 8.895, 5.616], [10.197, 2.328, 10.044], [9.698, 6.581, 10.42], [1.92, 6.02, 6.421], [4.563, 8.34, 8.055], [8.346, 2.756, 17.372], [1.916, 9.595, 5.172], [5.151, 5.393, 9.974], [0.292, 7.362, 5.047], [4.681, 8.813, 11.223], [5.624, 2.849, 11.933], [8.717, 0.44, 5.748], [3.476, 9.358, 5.622], [0.119, 4.393, 5.465], [10.071, 3.192, 6.459], [10.02, 3.353, 11.286], [9.642, 1.796, 5.746], [0.574, 0.648, 8.247], [3.407, 9.862, 11.469], [2.239, 1.52, 9.843], [5.88, 4.451, 12.33], [8.234, 5.179, 7.361], [8.553, 10.373, 11.698], [5.866, 0.78, 7.25], [6.611, 5.933, 21.457], [1.048, 6.499, 13.271], [4.862, 7.047, 21.166], [6.602, 6.898, 17.631], [6.61, 4.56, 22.929], [4.849, 4.295, 18.864], [1.364, 3.27, 22.557], [6.516, 8.395, 19.072], [3.113, 4.56, 22.928], [4.935, 2.937, 16.923], [8.362, 8.52, 22.553], [3.1, 1.648, 17.691], [1.365, 9.775, 20.97], [6.656, 0.427, 19.206], [8.358, 4.161, 18.88], [10.158, 3.152, 19.064], [3.111, 5.933, 21.455], [3.112, 9.81, 22.929], [10.112, 0.687, 21.453], [10.112, 4.563, 22.93], [3.112, 2.12, 22.984], [6.612, 7.369, 22.982], [1.298, 9.555, 18.845], [1.364, 4.524, 20.973], [10.088, 6.938, 17.689], [10.096, 5.644, 19.309], [8.301, 8.013, 17.398], [1.013, 3.741, 14.516], [9.664, 9.485, 14.759], [8.36, 4.525, 20.974], [8.362, 3.269, 22.557], [10.115, 0.45, 19.248], [10.112, 2.121, 22.981], [3.111, 7.369, 22.98], [4.862, 1.798, 21.167], [10.112, 7.372, 22.981], [6.595, 5.658, 19.279], [10.066, 8.411, 19.182], [8.47, 0.269, 17.235], [8.36, 9.774, 20.969], [4.799, 0.429, 17.342], [4.84, 5.547, 17.266], [3.214, 3.102, 19.074], [9.882, 1.811, 15.36], [8.362, 7.049, 21.165], [1.166, 8.184, 17.315], [8.362, 5.478, 17.34], [6.623, 1.625, 17.518], [3.114, 0.426, 19.322], [6.517, 3.104, 19.003], [10.218, 1.755, 17.57], [6.612, 0.684, 21.456], [1.358, 5.671, 17.369], [3.135, 5.667, 19.27], [10.111, 9.813, 22.923], [1.363, 8.52, 22.553], [4.862, 9.771, 20.972], [1.364, 1.801, 21.166], [8.348, 9.486, 18.849], [1.416, 4.312, 18.841], [4.863, 4.522, 20.971], [6.613, 2.119, 22.983], [6.613, 9.81, 22.928], [4.862, 8.517, 22.555], [10.379, 8.48, 12.299], [8.362, 1.8, 21.165], [3.112, 0.684, 21.457], [2.917, 7.026, 17.404], [1.362, 7.049, 21.164], [4.843, 9.515, 18.796], [10.111, 5.935, 21.457], [4.863, 3.268, 22.555], [6.93, 1.042, 15.281], [4.607, 7.733, 14.901], [4.9, 9.537, 14.277], [8.68, 0.324, 15.313], [3.184, 4.649, 12.052], [1.439, 0.421, 17.347], [8.494, 5.642, 15.403], [9.91, 6.764, 15.572], [1.452, 2.89, 17.315], [0.456, 8.071, 14.481], [4.946, 8.059, 17.016], [6.691, 6.202, 15.472], [8.77, 4.088, 14.587], [2.743, 7.604, 15.424], [5.371, 4.549, 15.519], [0.57, 6.918, 11.525], [4.977, 2.197, 13.314], [5.56, 0.654, 14.108], [3.114, 8.424, 18.885], [2.277, 5.044, 13.766]]}, "structure_after_r2SCAN": {"cell_angstrom": [10.5, 10.5, 28.0], "elements": "O O Si O O O O O O Si Si Si Si O O Si O Si O O O Si Si O O Si O O Si O O O O Si O Si Si O O Si O O O O O O O O Si O O O Si O O O O Si Si Si Si O Si Si O O O O O Si O O Hf O O Hf O Hf Hf O O O Hf Hf O O Hf O Hf O Hf O O O Hf O Hf O O O O O Hf O O O O O O O O O O O O O O O O Hf O O Hf Hf O O O Hf O O Hf Hf O O O Hf O O Hf Hf O Hf Hf Hf O Sc O Ga O O Ga O O Sc O O O O Sc Ga O Ga O Sc", "tags": "11001001010010001110111011101010100111100110100101100101011000010011101021212121212121112222221211111221222211121111211111121122221122221221212211111111111111111111", "positions_angstrom": [[9.795, 2.672, 12.481], [4.577, 8.516, 9.655], [0.344, 5.976, 5.943], [9.718, 9.804, 5.132], [2.892, 4.26, 9.2], [4.152, 6.838, 7.63], [7.251, 0.693, 5.016], [8.547, 4.278, 10.874], [0.529, 8.757, 7.251], [7.074, 0.307, 11.029], [0.458, 9.596, 8.623], [3.5, 6.407, 6.203], [5.55, 5.907, 11.401], [6.832, 5.11, 6.494], [0.654, 3.058, 7.675], [5.507, 4.121, 6.362], [7.0, 0.073, 9.449], [9.942, 9.828, 11.286], [7.734, 5.632, 8.806], [6.113, 8.684, 7.636], [0.703, 4.308, 10.824], [4.5, 4.035, 9.284], [8.259, 5.784, 10.325], [4.323, 5.068, 5.746], [0.778, 0.257, 11.49], [2.129, 0.097, 10.58], [1.88, 6.547, 10.196], [5.189, 3.599, 7.87], [0.823, 2.036, 8.944], [5.562, 2.706, 5.49], [7.068, 6.445, 11.235], [8.28, 10.356, 7.22], [6.723, 1.789, 11.618], [6.818, 10.139, 7.903], [4.544, 0.043, 5.1], [9.854, 3.239, 14.004], [2.163, 4.992, 10.483], [5.976, 9.748, 11.629], [9.771, 9.393, 9.703], [5.759, 1.071, 5.653], [3.595, 9.379, 7.25], [4.771, 7.352, 11.988], [4.82, 2.887, 10.4], [9.48, 6.137, 6.873], [4.008, 5.519, 14.264], [8.721, 3.647, 7.224], [3.735, 7.748, 5.241], [1.82, 9.392, 9.519], [0.486, 8.895, 5.616], [10.032, 2.271, 9.905], [9.539, 6.68, 10.336], [1.92, 6.02, 6.421], [4.563, 8.34, 8.055], [8.215, 2.88, 16.937], [1.916, 9.595, 5.172], [5.064, 5.434, 9.939], [0.292, 7.362, 5.047], [4.644, 8.89, 11.212], [5.5, 2.885, 11.864], [8.717, 0.44, 5.748], [3.476, 9.358, 5.622], [0.119, 4.393, 5.465], [10.071, 3.192, 6.459], [9.886, 3.396, 11.049], [9.642, 1.796, 5.746], [0.574, 0.648, 8.247], [3.402, 9.975, 11.428], [2.181, 1.596, 9.847], [5.753, 4.486, 12.309], [8.234, 5.179, 7.361], [8.52, 10.491, 11.687], [5.866, 0.78, 7.25], [6.488, 6.06, 20.971], [1.037, 6.6, 12.978], [4.739, 7.174, 20.68], [6.467, 7.018, 17.182], [6.487, 4.688, 22.443], [4.747, 4.401, 18.386], [1.241, 3.397, 22.071], [6.387, 8.511, 18.615], [2.99, 4.688, 22.442], [4.845, 3.032, 16.461], [8.239, 8.647, 22.067], [2.986, 1.772, 17.212], [1.242, 9.902, 20.484], [6.515, 0.534, 18.738], [8.227, 4.293, 18.409], [10.036, 3.291, 18.606], [2.988, 6.06, 20.968], [2.988, 9.938, 22.443], [9.989, 0.814, 20.967], [9.989, 4.69, 22.444], [2.989, 2.247, 22.498], [6.489, 7.497, 22.496], [1.171, 9.682, 18.352], [1.24, 4.652, 20.487], [9.956, 7.059, 17.219], [9.953, 5.772, 18.828], [8.169, 8.137, 16.933], [0.758, 3.944, 14.245], [9.727, 9.619, 14.505], [8.237, 4.652, 20.488], [8.239, 3.396, 22.07], [10.005, 0.574, 18.794], [9.989, 2.249, 22.495], [2.988, 7.496, 22.493], [4.739, 1.925, 20.68], [9.989, 7.5, 22.495], [6.488, 5.78, 18.823], [9.956, 8.534, 18.694], [8.359, 0.388, 16.82], [8.237, 9.902, 20.483], [4.678, 0.524, 16.839], [4.813, 5.627, 16.796], [3.1, 3.229, 18.587], [9.726, 1.926, 15.007], [8.238, 7.176, 20.679], [1.041, 8.308, 16.792], [8.2, 5.601, 16.859], [6.514, 1.737, 17.075], [3.001, 0.559, 18.834], [6.396, 3.217, 18.561], [10.096, 1.877, 17.143], [6.489, 0.811, 20.97], [1.229, 5.791, 16.907], [3.03, 5.798, 18.775], [9.988, 9.94, 22.436], [1.24, 8.647, 22.067], [4.739, 9.898, 20.486], [1.24, 1.928, 20.68], [8.217, 9.587, 18.387], [1.295, 4.426, 18.362], [4.74, 4.65, 20.485], [6.49, 2.247, 22.496], [6.49, 9.938, 22.442], [4.74, 8.644, 22.069], [10.328, 8.541, 12.161], [8.239, 1.928, 20.679], [2.989, 0.811, 20.971], [2.798, 7.138, 16.974], [1.239, 7.177, 20.678], [4.709, 9.624, 18.308], [9.988, 6.062, 20.971], [4.74, 3.396, 22.069], [6.842, 1.073, 14.886], [4.546, 7.67, 14.445], [4.712, 9.537, 13.967], [8.599, 0.389, 14.908], [3.018, 4.742, 11.823], [1.324, 0.546, 16.87], [8.334, 5.805, 14.933], [9.783, 6.856, 15.131], [1.331, 3.007, 16.865], [0.497, 8.171, 14.23], [4.788, 8.145, 16.612], [6.54, 6.388, 14.974], [8.524, 4.185, 14.204], [2.65, 7.587, 14.978], [5.364, 4.574, 15.034], [0.503, 7.029, 11.282], [4.789, 2.25, 13.203], [5.379, 0.648, 13.882], [2.958, 8.561, 18.431], [2.151, 5.145, 13.563]]}, "run_times": ["melt and quench of 2 cells with the learned potential PET-MAD, 64 runs (164 atoms): 2,582 to 6,351 s each on 4 vCPUs (AMD EPYC, Intel Xeon).", "r²SCAN relaxation, 127 runs (164 atoms): 113 to 1,102 s each on 16 vCPUs (AMD EPYC, Intel Xeon).", "HSE06 single point, 4 runs (164 atoms): 692 to 893 s each on 16 vCPUs (AMD EPYC, Intel Xeon)."]}